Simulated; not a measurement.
{"formula": "C4H6MnO5", "space_group": "Pna2_1", "property": "refractive index and optical absorption", "method": {"name": "r²SCAN+U+rVV10 by independent particles, moved to HSE06's gap, without excitons, local fields, phonons or spin–orbit coupling", "program": "dft", "known_error": "We have no test on magnets, and in our tests on 54 other crystals with direct gaps over 1.2 eV, it missed the refractive index measured below the gap by 3% on average."}, "notes": ["In a magnet one shift for all transitions is crude, and those within an ion's own shell, which colour many such crystals, are missing.", "The onsets share the error of HSE06's gap. We have no test on such salts of divalent manganese, and in our tests on ten ionic halides without moments, to which it gave 4 to 6 eV, HSE06 was 1.1 to 2.6 eV narrower than the measured band gap.", "The remaining notes are on the crystal's structure and ground state.", "In our tests on oxides of divalent Mn or Ni, the gap in r²SCAN with a U was mostly too narrow, by up to 1.8 eV.", "r²SCAN+U+rVV10 can choose the wrong magnetic order, or give one to a crystal that really has none."], "structure": {"cell": {"a": 8.054, "b": 8.24, "c": 9.45}, "sites": [["Mn", "4a", 0.2172, 0.2177, 0], ["H", "4a", -0.0042, 0.3563, 0.2389], ["H", "4a", 0.0302, 0.7528, 0.9839], ["H", "4a", 0.0027, 0.0441, 0.1573], ["H", "4a", 0.1566, 0.1815, 0.405], ["H", "4a", 0.1606, 0.3404, 0.5316], ["H", "4a", 0.1818, -0.0011, 0.2177], ["C", "4a", 0.0345, 0.4484, 0.8824], ["C", "4a", 0.0668, 0.4128, 0.3239], ["C", "4a", 0.0902, 0.2876, 0.4443], ["C", "4a", 0.2375, 0.4595, 0.2661], ["O", "4a", 0.029, 0.6507, 0.4713], ["O", "4a", 0.1205, 0.032, 0.1329], ["O", "4a", 0.1794, 0.0715, 0.82], ["O", "4a", 0.1855, 0.4354, 0.8515], ["O", "4a", 0.2052, 0.8752, 0.6648]], "relaxed_in": "r²SCAN+U+rVV10 (U = 1.7 eV on Mn)", "starting_structure": "a measured one from the Crystallography Open Database"}, "values": {"refractive_index_at_long_wavelengths": 1.58, "electronic_permittivity": 2.51, "refractive_index_at_589_nm": 1.6, "refractive_index_at_589_nm_by_polarisation": {"along a": 1.62, "along b": 1.59, "along c": 1.58}, "birefringence_at_long_wavelengths": 0.039, "birefringence_at_589_nm": 0.04, "abbe_number": 54, "onset_of_direct_absorption_at_1_per_μm_eV": 5.12, "onset_above_band_gap_eV": 0.25, "onset_of_direct_absorption_at_10_per_μm_eV": 6.71, "direct_absorption_at_589_nm_per_μm": 0, "efficiency_of_an_ideal_solar_cell_0.5_μm_thick_by_direct_absorption_percent": 0.0}, "ground_state": {"method": "r²SCAN+U+rVV10", "program": "dft", "energy_above_hull_meV_per_atom": 92, "magnetic_order": "antiferromagnetic"}, "notes_on_the_results": {"notes": ["Every transition is moved up by 1.22 eV, which makes the least direct gap 4.93 eV, as in HSE06. The band gap in HSE06 is 4.87 eV, and without phonons nothing is absorbed between the two.", "The transition across r²SCAN+U+rVV10's least direct gap, at Γ, is forbidden or nearly so: its Kane energy 2|p|²/m is under 0.01 eV. The first transition at that point whose mean Kane energy is 1 eV or more lies 2.67 eV higher.", "Some polarisation reaches 1 per μm at 5.02 eV, and at 5.63 eV all of them do, a spread of 0.61 eV. By axis, it is first reached at 5.23 eV along a, 5.63 eV along b and 5.02 eV along c. In between, the strongest absorption falls back to 0.26 per μm, at 5.45 eV.", "Up to 12 eV, the mean ε₂, smoothed by 0.1 eV, has peaks of 2.2 at 8.2 eV and 1.9 at 9.9 eV."]}, "run_times": {"this_property": ["HSE06 single point with band energies (64 atoms, 8 k-points, bands at 5 k-points, spin-polarised): 2.1 min on 16 vCPUs (AMD EPYC).", "r²SCAN+U+rVV10 single point with independent-particle optics (64 atoms, 72 k-points, 36-point k-mesh for the optics, 307 bands, k·p interpolation between the k-points, spin-polarised): 3.5 min on 16 vCPUs (AMD EPYC).", "r²SCAN+U+rVV10 single point with independent-particle optics (64 atoms, 72 k-points, 1 k-point for the optics, 116 empty bands, spin-polarised): 3.4 min on 16 vCPUs (AMD EPYC).", "Together these used 2.4 vCPU-hours."]}}